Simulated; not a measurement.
{"formula": "VPt3", "space_group": "I4/mmm", "property": "relaxed structure and ground state", "method": {"name": "rVV10", "program": "VASP 6.6.1", "in_general": "The crystal is relaxed with density functional theory in VASP, a plane-wave PAW code, using rVV10, a nonlocal van der Waals functional, with spin. DFT starts from a learned potential's guess (PET-MAD or PET-OMat) where that lies near the starting structure, and from the starting structure too where the guess goes far. A few collinear magnetic orders are tried wherever a moment survives, and the relaxation keeps the starting symmetry unless such an order lowers it. All this is at 0 K, for perfectly ordered crystals, without zero-point energy, spin–orbit coupling or a Hubbard U. VASP gives the energies, forces and stresses, and our own optimiser moves the atoms and the cell, with the stress corrected for the finite cutoff.", "caveats": ["This functional's exchange is a GGA's, which makes a magnetic insulator's gap far too narrow, or closes it. In our test rev-vdW-DF2 gave NiCl₂ 1.0 eV, where HSE06 gave 4.2."]}, "notes": ["This functional's exchange is a GGA's, which makes a magnetic insulator's gap far too narrow, or closes it. In our test rev-vdW-DF2 gave NiCl₂ 1.0 eV, where HSE06 gave 4.2."], "values": {"volume_Å3_per_atom": 15.44, "density_g_per_cm3": 17.11, "formation_energy_eV_per_atom": -0.422, "band_gap_eV": 0.0, "magnetic_order": "antiferromagnetic", "net_spin_moment_μB_per_formula_unit": 0.0, "largest_atomic_spin_moment_μB": 0.84}, "structure": {"cell": {"a": 3.927, "c": 8.011}, "sites": [["V", "2a", 0, 0, 0], ["Pt", "2b", 0, 0, 0.5], ["Pt", "4d", 0, 0.5, 0.25]], "relaxed_in": "rVV10", "starting_structure": "a measured one from the Crystallography Open Database", "before_relaxation": {"space_group": "I4/mmm", "cell": {"a": 3.861, "c": 7.824}, "sites": [["V", "2a", 0, 0, 0], ["Pt", "2b", 0, 0, 0.5], ["Pt", "4d", 0, 0.5, 0.25]]}}, "measured": ["Measured at an unlisted temperature: a = 3.861 Å and c = 7.824 Å (Dwight et al., Acta Crystallographica 14, 75, 1961; COD 2311011). The relaxed volume is 5.9% larger."], "notes_on_the_results": {"notes": ["Relaxed VPt₃: space group I4/mmm, 4 atoms in the primitive cell, 15.44 Å³ per atom, 17.11 g/cm³", "Neighbours: V has 12 Pt (4 at 2.78 and 8 at 2.80 Å) [cuboctahedron]. Pt1 has 4 V at 2.78 Å and 8 Pt at 2.80 Å [cuboctahedron]. Pt2 has 8 Pt (4 at 2.78 and 4 at 2.80 Å) and 4 V at 2.80 Å [cuboctahedron]. The shortest V–V distance is 3.93 Å.", "Formation energy: −0.422 eV per atom, from bcc V (space group Im-3m) and fcc Pt (space group Fm-3m).", "Magnetism: antiferromagnetic, with no net moment. Spins are opposed in all of the V–V pairs at 3.93 Å and in half at 4.87 Å. The spins form alternating (110) layers, 2.8 Å apart. The moments within atomic spheres, whose radii are about 0.4 of each atom's shortest bond and so grow with it, are V ±0.84, Pt1 ±0.05 μB.", "This is the lowest state found from six collinear starts. On the structure relaxed from parallel spins, rougher runs with fewer k-points give the states these energies in meV per V, by the share of V–V pairs that are opposed: this order (all at 3.93 Å and half at 4.87 Å), −4.2; parallel, 0; none at 3.93 Å and all at 4.87 Å (0.6 μB on V), +0.1; no moments, +14.9. With the full k-points, and relaxed only where that promised a gain, this state lies 10.4 meV per V below parallel spins. This order promised next to none, so its structure is the one to which the parallel start relaxed. The list leaves out further states, from +16.7 up.", "Band gap (rVV10): none, so it is a metal. The density of states at the Fermi level, averaged over about 0.1 eV, is 0.87 per eV per atom."]}, "run_times": {"this_calculation": ["The learned potential PET-OMat, first guess at the structure, which DFT may not use (4 atoms): 9 s on 4 vCPUs (Intel Xeon).", "VASP, rVV10 single point, 13 runs: from 36 s (4 atoms, 400 k-points, light settings) to 28 min (8 atoms, 1,000 k-points, spin-polarised) on 16 vCPUs, summing to 58 min.", "VASP, rVV10 single point (16 atoms, 128 k-points, spin-polarised, light settings): 9.5 min on 32 vCPUs (AMD EPYC).", "The learned potential PET-OMat, finite-difference Hessian to precondition DFT's relaxation, 3 runs (4 atoms): 8 to 9 s each on 4 vCPUs (Intel Xeon), summing to 26 s.", "VASP, rVV10 relaxation, 3 runs (4 atoms, spin-polarised, 3 steps): from 4.6 min (400 k-points) to 9.7 min (2,025 k-points) on 16 vCPUs, summing to 22 min.", "VASP, rVV10 single point with band energies, 2 runs (8 atoms, 1,000 k-points, bands at 185 k-points, spin-polarised): 12 to 20 min each on 16 vCPUs (AMD EPYC).", "Together these used 35 vCPU-hours."]}}